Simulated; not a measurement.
{"formula": "Y2Pt2Sn", "space_group": "C2/c", "property": "core-level shift in X-ray photoemission", "of": {"line": "Sn 3d", "reference": "white tin, in space group 141"}, "method": {"name": "r²SCAN without spin–orbit coupling, with a core electron lifted to the Fermi level on one atom in a supercell of 40 atoms, and the valence electrons relaxed (ΔSCF). Our own script subtracts the reference crystal's result", "program": "VASP 6.6.1", "known_error": "In our tests on 43 lines of metals it missed the measured shifts by 0.3 eV on average, and Pd's and Pt's in intermetallics were about 0.6 too high."}, "notes": ["A positive shift is a higher binding energy than the reference's. The initial-state part is from the level's depth in the ground state, and the screening part is positive where the hole is screened less well than in the reference. Satellites, vibrations and surfaces are left out.", "The level's depth is from the crystal's own cell, and the screening part from two runs of the supercell with the same settings, with the hole and without. There the hole's atom is a species of its own, and the others may have softer PAW files.", "The reference was calculated at its measured structure."], "values": {"binding_energy_from_the_fermi_level_eV": 484.79, "binding_energy_shift_eV": -0.11, "initial_state_part_eV": -0.28, "screening_part_eV": 0.17, "counted_from": "the Fermi level", "reference_counted_from": "the Fermi level"}, "structure": {"cell": {"a": 9.972, "b": 5.572, "c": 8.155, "beta": 105.46}, "sites": [["Y", "8f", 0.1512, 0.1537, 0.1522], ["Pt", "8f", 0.1344, 0.3676, 0.4952], ["Sn", "4e", 0, 0.6869, 0.25]], "relaxed_in": "r²SCAN", "starting_structure": "a calculated one from the Alexandria database"}, "ground_state": {"method": "r²SCAN", "program": "our DFT code", "energy_above_hull_meV_per_atom": 69, "magnetic_order": "none"}, "run_times": {"this_property": ["VASP, r²SCAN ground state with its core levels, 2 runs: 51 s (2 atoms, 4,320 k-points) and 6.0 min (10 atoms, 405 k-points) on 16 vCPUs (AMD EPYC).", "VASP, r²SCAN ΔSCF core-level binding energy from a ground state and a core-hole run, 2 runs: 2.8 min (32 atoms, 3×3×3 k-mesh) and 15 min (40 atoms, 32 k-points) on 16 vCPUs.", "Together these used 6.5 vCPU-hours.", "Its runs, timed or not, include those on its reference."]}}